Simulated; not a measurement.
{"formula": "Co2TiSi", "space_group": "Fm-3m", "property": "an error bar on a formation energy", "method": {"name": "BEEF-vdW's ensemble, starting from the crystal as relaxed in r²SCAN", "program": "VASP 6.6.1", "settings": {"compare": "elements"}, "run_in": "BEEF-vdW", "as_run": ["Energies in BEEF-vdW, by VASP. Each spread is one standard deviation over its ensemble of functionals, with the structures and densities held.", "The crystal was relaxed again in BEEF-vdW, from its ground state's magnetic order, and its volume grew by 2.5%."], "by_quantity": ["formation energy: BEEF-vdW, with its ensemble's spread"], "in_general": "The crystal, its elements and competing phases are relaxed in BEEF-vdW, which has an ensemble of variants (Wellendorff et al., 2012). All variants are GGAs with the same dispersion, so their spread misses shared errors. Of our 124 nonmagnetic compounds, 65% had a measured enthalpy within one spread. BEEF-vdW's formation enthalpies averaged 0.18 eV per atom too shallow for insulators, 0.12 for carbides, nitrides and borides, and about right for intermetallics. VASP gives the energies, their parts, forces and stresses, and ASE makes the ensemble's members from the parts. Our own scripts step the structures to their minima, take differences between phases, and work out the members' spread and shares."}, "notes": ["Energies in BEEF-vdW, by VASP. Each spread is one standard deviation over its ensemble of functionals, with the structures and densities held.", "It wasn't set against any competing phase.", "All the ensemble's functionals are GGAs, so its spread leaves out what a U or exact exchange would do to d or f electrons with moments. Our 124 test compounds had no moments."], "structure": {"cell": {"a": 5.714}, "sites": [["Co", "8c", 0.25, 0.25, 0.25], ["Ti", "4a", 0, 0, 0], ["Si", "4b", 0.5, 0.5, 0.5]], "relaxed_in": "r²SCAN", "starting_structure": "a calculated one from the Materials Project"}, "values": {"formation_energy_in_BEEF-vdW_in_eV_per_atom": -0.648, "spread_of_the_formation_energy_over_BEEF-vdW's_ensemble_in_eV_per_atom": 0.096}, "notes_on_the_results": {"notes": ["The crystal was relaxed again in BEEF-vdW, from its ground state's magnetic order, and its volume grew by 2.5%.", "Formation energy: −0.648 eV per atom, with a spread of 0.096, from ferromagnetic hcp Co (space group P6_3/mmc), hcp Ti (space group P6_3/mmc) and Si (space group Fd-3m)."], "on_the_method": {"uncertainty_of_the_calculation": {"formation energy": "0.1 eV per atom"}}}, "run_times": {"this_calculation": ["VASP, BEEF-vdW single point (4 atoms, 5×5×5 k-mesh, spin-polarised, light settings): 24 s on 16 vCPUs (AMD EPYC).", "The learned potential PET-OMat, finite-difference Hessian to precondition DFT's relaxation, 2 runs (4 atoms): 7 to 8 s each on 4 vCPUs (AMD EPYC).", "VASP, BEEF-vdW relaxation, 2 runs (4 atoms, spin-polarised, 3 steps): 1.8 min (432 k-points) and 4.5 min (13×13×13 k-mesh) on 16 vCPUs (AMD EPYC).", "VASP, BEEF-vdW single point with its error ensemble, 4 runs: from 25 s (2 atoms, 8×8×8 k-mesh) to 89 s (4 atoms, 13×13×13 k-mesh, spin-polarised) on 16 vCPUs (AMD EPYC), summing to 3.5 min.", "Together these used 2.7 vCPU-hours."]}}